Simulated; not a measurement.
{"formula": "Sr2PdAuAl4", "space_group": "Amm2", "property": "optical response and colour of a metal", "method": {"name": "r²SCAN", "program": "dft", "known_error": "In our tests on 21 metals, its reflectance near 633 nm missed the measured one by 4 percentage points in the median, but by 19 to 28 in copper, TiN and AuAl₂, and in an earlier test by 38 in VN."}, "notes": ["The spectrum is that of independent particles, without local fields or spin–orbit coupling. The free electrons' damping isn't calculated, but taken as 0.1 eV. The transitions between bands are smeared by 0.1 eV, and their lifetimes, which would smooth peaks and dips, are left out.", "A reflectance is a flat surface's at normal incidence, and the colour is that of its mirror reflection in daylight. They and ε are means over polarisations. The film is free-standing and has that mean ε, and the sunlight is AM1.5G. The sphere is far smaller than the wavelength, and a value for a range is a mean over photon energy. The dip is the lowest clear local minimum from 390 to 750 nm, and its place is only rough.", "The lowest plasmon is taken as the first energy at which ε₁ rises through zero with an ε₂ under 2, or under 5 if that zero is sharp. The strongest peak of energy loss can lie far higher. Over 8 eV ε₁ often grazes zero, so the plasmon can be many eV wide, and another zero could have counted. Its energy hasn't been tested against measurement."], "structure": {"cell": {"a": 7.393, "b": 4.26, "c": 11.589}, "sites": [["Sr", "2a", 0, 0, 0], ["Sr", "2b", 0.5, 0, 0.098], ["Pd", "2a", 0, 0, 0.2698], ["Au", "2b", 0.5, 0, 0.8243], ["Al", "4c", 0.1846, 0, 0.7245], ["Al", "4c", 0.3062, 0, 0.371]], "relaxed_in": "r²SCAN", "starting_structure": "a calculated one from the Open Quantum Materials Database"}, "values": {"unscreened_plasma_energy_of_free_electrons_eV": 4.32, "least_unscreened_plasma_energy_over_polarisations_eV": 3.64, "polarisation_of_plasmon_and_onset": "along b", "lowest_plasmon_eV": 12.44, "interband_onset_eV": null, "reflectance_percent": {"450 nm": 46, "550 nm": 43, "633 nm": 51, "650 nm": 53}, "permittivity_at_633_nm": {"ε1": -3.4, "ε2": 11}, "dip_in_reflectance": {"wavelength_nm": 520, "reflectance_percent": 42}, "interband_ε2": {"0.5 eV": 53, "0.75 eV": 42, "1 eV": 25, "1.25 eV": 18, "1.5 eV": 15, "2 eV": 10, "3 eV": 10, "5 eV": 4.4}, "plasmonic_quality_−ε1/ε2_at_633_nm": 0.31, "colour_CIELAB": {"L*": 73, "a*": 6, "b*": 0, "C*": 6}, "sunlight_absorbed_by_an_opaque_piece_percent": 42, "daylight_through_a_10_nm_film_percent": 39, "width_of_hyperbolic_range_eV": 0.0, "absorption_of_a_small_sphere_in_water_um2_per_um3": {"400 to 700 nm": 23, "700 to 1350 nm": 7.3}, "mean_interband_ε2_from_800_to_2500_nm": 29}, "ground_state": {"method": "r²SCAN", "program": "dft", "energy_above_hull_meV_per_atom": 8, "magnetic_order": "none"}, "notes_on_the_results": {"notes": ["The free electrons' plasma energy is 4.32 eV (4.4 along a, 4.9 along b and 3.6 along c). The plasmon is given for light polarised along b, where the crystal conducts best. That polarisation's ε₁ first rises through zero at 2.24 eV, but with an ε₂ of 9.4 that is too damped to count as a plasmon. The lowest zero that is sharp, or has little loss, is the plasmon at 12.44 eV.", "For light polarised along b, the ε₂ of the transitions between bands is already over 1 at 0.3 eV, the lowest energy that is looked at, so no onset is given. A clear window, in which it stays under 1 just above the plasmon, is looked for only where the plasmon lies under 5 eV.", "At 633 nm, depending on the polarisation, it reflects 51% along a, 49% along b and 54% along c, a contrast of 5 points.", "The absorption of a small sphere of it in water has no strong, clear peak between 0.5 and 5 eV, but rises to 112 μm² per μm³ by 5 eV. The sphere's plasmon needs ε₁ near −3.5 and a small ε₂.", "From 2.21 eV to 2.77 eV, ε₁ is negative for one polarisation and positive for another, and that is the widest of several such stretches. But to count as hyperbolic it has to be larger in size than ε₂ in both, and no such range is 0.05 eV wide. Within that stretch it comes nearest at 2.44 eV, where ε is 2.3 + 12i along a, 2.2 + 11i along b and −2.0 + 9.2i along c."]}, "run_times": {"this_property": ["r²SCAN single point with independent-particle optics (8 atoms, 320 k-points, 80-point k-mesh for the optics, 103 bands, k·p interpolation between the k-points): 1.9 min on 4 vCPUs (AMD EPYC)."]}}